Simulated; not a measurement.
{"formula": "CoZn", "space_group": "P4/mmm", "property": "relaxed structure and formation energy", "method": {"name": "r²SCAN", "program": "dft", "known_error": "On magnetic metals in our tests, it missed measured formation enthalpies by 0.08 eV per atom and volumes by 2% on average. Its competing phases and elements may have used any of our builds. Put on one zero, their energies agreed within 0.13 meV per atom in nine of ten, but about one magnetic run in fifty ended in another state."}, "notes": ["A learned potential took the relaxation's first steps, and DFT finished it. No distortion of lower symmetry was looked for, except any that an order of spins or orbitals brings, so the crystal may be unstable against one.", "The hull is built from a list of measured and predicted phases of these elements, in the same method. Most of those were relaxed by a learned potential and then loosely by DFT, which in a few left the potential's cell as it was.", "In our tests the cohesive energies of 22 transition metals missed by 0.4 eV per atom on average, and a compound carries its elements' errors in proportion.", "The states at the Fermi level are averaged over about 0.1 eV.", "The formation energy is relative to ferromagnetic fcc Co (lower in r²SCAN than its usual form) and hcp Zn.", "r²SCAN puts the magnetic metals Cr, Fe and Co too low in energy beside many of their compounds, so one that has been made can seem unstable, most of all where that element is among its competing phases. In our tests, the formation energies of CoSb, Co₂P, Zr₂Co, HfCo₂, FeGe, FeSi and Cr₃Si lay about 0.1 to 0.2 eV per atom above measured ones, but those of Pt's alloys with Cr or Fe (CrPt₃, FePt, FePt₃ and Fe₃Pt) lay about as far below.", "r²SCAN can give a metal moments that are too large, or that the real one lacks, and can choose the wrong order."], "values": {"formation_energy_eV_per_atom": 0.013, "energy_above_hull_meV_per_atom": 71, "cohesive_energy_eV_per_atom": 3.09, "band_gap_eV": 0.0, "states_at_fermi_level_per_eV_per_atom": 0.59, "unenhanced_sommerfeld_coefficient_mJ_per_K2_per_mol_of_atoms": 1.38, "density_g_per_cm3": 8.56, "volume_Å3_per_atom": 12.05, "magnetic_order": "antiferromagnetic", "kind_of_order_is_decided_in_this_method": true, "net_moment_μB_per_formula_unit": 0.0, "dimensions_of_bonding": 3, "is_polar": false, "nearest_neighbours_Å": {"Co–Co": 2.51, "Zn–Zn": 2.51}, "neighbours": {"Co": "4 Co at 2.51 Å and 8 Zn at 2.61 Å [cuboctahedron]", "Zn": "4 Zn at 2.51 Å and 8 Co at 2.61 Å [cuboctahedron]"}, "lowest_mixture_of_other_formulas": [{"formula": "Co2Zn3", "space_group": "P4_132", "share_of_atoms": 0.833, "formation_energy_eV_per_atom": -0.069, "structure_is_from": "our own calculations"}, {"formula": "Co", "share_of_atoms": 0.167}], "energy_above_that_mixture_meV_per_atom": 71}, "structure": {"cell": {"a": 2.513, "c": 3.815}, "sites": [["Co", "1a", 0, 0, 0], ["Zn", "1d", 0.5, 0.5, 0.5]], "relaxed_in": "r²SCAN", "before_relaxation": {"source": "a calculated one from the Alexandria database", "space_group": "P4/mmm", "cell": {"a": 2.587, "c": 3.655}, "sites": [["Co", "1a", 0, 0, 0], ["Zn", "1d", 0.5, 0.5, 0.5]]}}, "notes_on_the_results": {"notes": ["Another structure of this formula, one from Alexandria in space group P4/nmm, lies 9 meV per atom below the crystal. That structure has a formation energy of 0.004 eV per atom and 12.1 Å³ per atom, and is listed with 4 atoms in its primitive cell. On its own mesh of k-points, that structure's gap is zero in r²SCAN."]}, "run_times": {"relaxation_and_ground_state": ["The learned potential PET-OMat, first guess at the structure, which DFT may not use (2 atoms): 8 s on 4 vCPUs (Intel Xeon).", "r²SCAN single point, 10 runs: from 3 s (2 atoms, 3,042 k-points, light settings) to 11 s (4 atoms, 1,536 k-points, spin-polarised, light settings) on 4 vCPUs, summing to 62 s.", "r²SCAN single point, 2 runs (8 atoms, 768 k-points, spin-polarised, light settings): 10 to 11 s each on 16 vCPUs (AMD EPYC).", "r²SCAN relaxation, 4 runs (spin-polarised): from 7 s (4 atoms, 768 k-points, 7 steps) to 25 s (2 atoms, 3,528 k-points, 6 steps) on 4 vCPUs, summing to 61 s.", "r²SCAN relaxation, 6 runs (spin-polarised): from 6 s (4 atoms, 768 k-points, 6 steps) to 16 s (4 atoms, 4,800 k-points, 7 steps) on 16 vCPUs, summing to 77 s.", "r²SCAN single point with band energies (4 atoms, 4,800 k-points, bands at 381 k-points, spin-polarised): 11 s on 16 vCPUs (AMD EPYC).", "Together these used 38 vCPU-minutes."]}}